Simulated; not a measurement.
{"formula": "Ca4ScAg5", "space_group": "P4/mmm", "property": "orbital make-up of the electronic states", "method": {"name": "r²SCAN, with Löwdin's projections of the states", "program": "our DFT code", "known_error": "In our tests on 61 crystals, our DFT code and VASP agreed within 0.05 eV on a centre and 1 point on a share nine times in ten, but another choice of orbitals often changes a share by 10 to 60% of itself, and typically moves a centre by 0.1 eV, or by 0.3 for an early metal's d and 0.7 for a metal's p."}, "notes": ["Our DFT code projects the states on free atoms' orbitals, made orthogonal by Löwdin's method, and our own script averages over energy, so counts and shares are approximate.", "A shell's centre is the mean energy of the middle 80% of its filled states, over all its element's atoms, and its marks are the means around their 10% and 90% points. Its count includes its share of the bonds, so a formally empty shell has one too.", "Energies are from the Fermi level, and states are counted down to −12 eV, or −17 for Sc 3d. A shell may have gaps between its marks, so its centre is a mean and needn't be a level. Weight in a distant band can pull a mark far out, and the centre too.", "Densities of states are of both spins, and are converged to about 5%, except beside narrow peaks and in dips. Those at the Fermi level are averaged over about 0.1 eV, so beside a steep edge they take in its tail.", "The empty d shell of Ca is projected on for the shares, and not for the counts.", "The d shells of Ca and Sc are wide enough to take in part of the neighbours' states, so their weight in the filled states and at the Fermi level can be too high."], "caution": "Some of these results are doubtful; see the notes after them.", "structure": {"cell": {"a": 3.6, "c": 18.425}, "sites": [["Ca", "2g", 0, 0, 0.1909], ["Ca", "2g", 0, 0, 0.3974], ["Sc", "1a", 0, 0, 0], ["Ag", "1d", 0.5, 0.5, 0.5], ["Ag", "2h", 0.5, 0.5, 0.0814], ["Ag", "2h", 0.5, 0.5, 0.2956]], "relaxed_in": "r²SCAN", "starting_structure": "a calculated one from the Alexandria database"}, "values": {"filled_shells": {"Sc 3d": {"electrons_per_atom": 1.9, "centre_eV": -1.63, "lower_mark_eV": -5.3, "upper_mark_eV": -0.2}, "Ag 4d": {"electrons_per_atom": 9.9, "centre_eV": -5.11, "lower_mark_eV": -5.5, "upper_mark_eV": -4.7}}, "states_at_the_fermi_level_per_eV_per_atom": 0.79, "mean_states_per_eV_per_atom_in_ranges_from_the_fermi_level": {"−1.5 to 0 eV": 0.4, "−0.3 to 0 eV": 0.66, "0 to 0.3 eV": 0.74, "0 to 1.5 eV": 0.72}, "shares_at_the_fermi_level_percent": {"Ca 3d": 41, "Sc 3d": 15, "Ag 4d": 2, "the rest": 41}, "states_at_the_fermi_level_per_eV_per_atom_of_its_element": {"Ca 3d": 0.82, "Sc 3d": 1.2, "Ag 4d": 0.039}}, "ground_state": {"method": "r²SCAN", "program": "our DFT code", "energy_above_hull_meV_per_atom": 33, "magnetic_order": "none"}, "notes_on_the_results": {"notes": ["Within 1.5 eV of the Fermi level the density of states, per eV and atom and averaged over about 0.1 eV, is highest (0.90) at the upper end of that range. Within 1.5 eV of the Fermi level it is lowest (0.24) at −1.25 eV.", "The rest of the states lies in shells that aren't named, such as most elements' outer s, or in no orbital, as between the atoms. At the Fermi level it is so large that the named shells are a poor description. Most metals' empty p shells aren't projected on, so their neighbours' counts and shares take in part of that weight."]}, "run_times": {"this_property": ["Our DFT code, r²SCAN single point with density of states, 2 runs (10 atoms, 300 k-points, 1,296-point k-mesh for the density of states): 18 to 30 s each on 16 vCPUs.", "Of these, the runs added for the analysis of the shells (methods run: r²SCAN) used 8.0 vCPU-minutes.", "Of these, the runs added for the analysis of the Fermi level (methods run: r²SCAN) used 4.8 vCPU-minutes.", "A calculation may also rest on runs that weren't added for it."]}}